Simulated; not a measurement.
{"formula": "BaMg(CO3)2", "space_group": "R-3m", "property": "Seebeck coefficient against doping and temperature", "of": {"carriers": "electrons"}, "method": {"name": "Boltzmann equation at a constant relaxation time, on r²SCAN's bands with spin–orbit coupling", "program": "The DFT code and BoltzTraP2 26.3.1", "known_error": "In our only tests with gaps over 1 eV in r²SCAN, on three oxides and TiCoSb, whose gaps reach 2.2 eV, it fell short of all 14 measured coefficients, typically by a third."}, "notes": ["BoltzTraP2 interpolated the bands from 91 k-points that symmetry leaves distinct, and misses further points near the edges by about 1 meV.", "Each mass is that of one parabolic band with as many electrons and the same conductivity or Seebeck coefficient.", "The values without an axis are for grains of all orientations side by side.", "While one sign of carrier conducts, the coefficient depends on how the relaxation time changes with energy, and not on its length. The second set of values has scattering in proportion to the density of states, which in doped crystals missed measurements by more, nearly always falling short, and sometimes had the wrong sign.", "Doping only moves the Fermi level in the static crystal's bands, which is crude at 10²¹ per cm³. Phonon drag and polarons are left out, and whether the crystal can be so doped or so heated isn't calculated.", "The remaining notes are on the crystal's structure and ground state.", "The gap in r²SCAN is typically 20 to 30% too narrow, by our tests."], "structure": {"cell": {"a": 5.034, "c": 16.578}, "sites": [["Ba", "3a", 0, 0, 0], ["Mg", "3b", 0, 0, 0.5], ["C", "6c", 0, 0, 0.2404], ["O", "18h", 0.1471, 0.8529, 0.2426]], "relaxed_in": "r²SCAN", "starting_structure": "a calculated one from the Materials Project"}, "values": {"net_doping_per_cm3": [1e+18, 1e+19, 1e+20, 1e+21], "seebeck_coefficient_microvolt_per_K": {"300 K": [-492, -297, -134, -44], "600 K": [-606, -409, -224, -85], "900 K": [-672, -474, -282, -119]}, "seebeck_coefficient_with_scattering_by_density_of_states_microvolt_per_K": {"300 K": [-429, -236, -73, -23], "600 K": [-526, -330, -150, -45], "900 K": [-590, -393, -205, -66]}, "seebeck_coefficient_by_axis_microvolt_per_K": {"a": {"300 K": [-494, -300, -138, -46], "600 K": [-612, -415, -230, -88], "900 K": [-678, -481, -288, -123]}, "c": {"300 K": [-489, -294, -128, -42], "600 K": [-598, -401, -216, -81], "900 K": [-663, -465, -273, -113]}}, "conductivity_over_relaxation_time_1e18_per_ohm_m_s": {"300 K": [0.031, 0.31, 3.0, 27], "600 K": [0.029, 0.29, 2.9, 26], "900 K": [0.028, 0.28, 2.7, 25]}, "conductivity_over_relaxation_time_by_axis_1e18_per_ohm_m_s": {"a": {"300 K": [0.025, 0.25, 2.5, 25], "600 K": [0.025, 0.25, 2.5, 24], "900 K": [0.025, 0.25, 2.5, 23]}, "c": {"300 K": [0.041, 0.41, 3.9, 31], "600 K": [0.038, 0.37, 3.6, 30], "900 K": [0.034, 0.34, 3.3, 29]}}, "fermi_level_above_the_conduction_band_bottom_eV": {"300 K": [-0.08, -0.02, 0.07, 0.28], "600 K": [-0.22, -0.1, 0.03, 0.27], "900 K": [-0.39, -0.21, -0.02, 0.25]}, "conductivity_mass_in_electron_masses": {"300 K": [0.92, 0.92, 0.94, 1.1], "600 K": [0.96, 0.96, 0.98, 1.1], "900 K": [1.0, 1.0, 1.0, 1.1]}, "seebeck_mass_in_electron_masses": {"300 K": [0.99, 1.0, 1.1, 1.5], "600 K": [1.2, 1.2, 1.3, 1.5], "900 K": [1.3, 1.3, 1.4, 1.5]}, "highest_power_factor_over_relaxation_time_1e10_W_per_m_K2_s": {"300 K": 6.4, "600 K": 20, "900 K": 36}, "doping_at_that_power_factor_per_cm3": {"300 K": 3e+20, "600 K": 5e+20, "900 K": 8e+20}, "seebeck_coefficient_at_that_power_factor_microvolt_per_K": {"300 K": -81, "600 K": -116, "900 K": -133}, "with_a_coefficient_of_at_least_100_microvolt_per_K": {"highest_power_factor_over_relaxation_time_1e10_W_per_m_K2_s": {"300 K": 6.1}, "doping_at_that_power_factor_per_cm3": {"300 K": 2e+20}, "seebeck_coefficient_at_that_power_factor_microvolt_per_K": {"300 K": -101}}, "gap_of_these_bands_eV": 4.75}, "ground_state": {"method": "r²SCAN", "program": "dft", "energy_above_hull_meV_per_atom": 2, "magnetic_order": "none"}, "notes_on_the_results": {"notes": ["The bands have a gap of 4.75 eV, against a gap of 4.74 eV without spin–orbit coupling.", "Within 0.3 eV of their bottom, the conduction bands have minima at the zone-boundary point k = (0, 0, 1.5) (one valley) and at the zone-boundary point k = (0, 0, 1.5) (one valley, 0.10 eV higher). Here k is in the reciprocal axes of the conventional cell. Valleys with a barrier of under 15 meV between them count as one.", "The highest power factor is sought among the dopings of 10¹⁷ to 10²¹ per cm³ that give the coefficient the carriers' own sign, and leave the Fermi level within 0.5 eV of the gap. At 300 K its coefficient is under 100 μV/K in size, so the carriers' own conduction of heat would leave a poor thermoelectric."]}, "run_times": {"this_property": ["r²SCAN+SOC single point with band energies, 2 runs (10 atoms, 108 k-points): 7 s (bands at 40 k-points) and 13 s (bands at 84 k-points) on 16 vCPUs (AMD EPYC).", "r²SCAN+SOC single point with band energies (10 atoms, 108 k-points, bands at 3 k-points): 10 s on 4 vCPUs (AMD EPYC).", "BoltzTraP2, band interpolation and Boltzmann transport (10 atoms, 5 bands, 91 irreducible k-points): 5 s on 4 vCPUs (Intel Xeon).", "BoltzTraP2, band interpolation and search for valleys (10 atoms, 5 bands, 91 irreducible k-points): 2 s on 4 vCPUs (Intel Xeon).", "Together these used 6.5 vCPU-minutes."]}}